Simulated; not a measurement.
{"formula": "La5S7", "space_group": "C2/m", "property": "orbital make-up of the electronic states", "method": {"name": "r²SCAN+rVV10, with Löwdin's projections of the states", "program": "our DFT code", "known_error": "In our tests on 61 crystals, our DFT code and VASP agreed within 0.05 eV on a centre and 1 point on a share nine times in ten, but another choice of orbitals often changes a share by 10 to 60% of itself, and typically moves a centre by 0.1 eV, or by 0.3 for an early metal's d and 0.7 for a metal's p."}, "notes": ["Our DFT code projects the states on free atoms' orbitals, made orthogonal by Löwdin's method, and our own script averages over energy, so counts and shares are approximate.", "A shell's centre is the mean energy of the middle 80% of its filled states, over all its element's atoms, and its marks are the means around their 10% and 90% points. Its count includes its share of the bonds, so a formally empty shell has one too.", "Energies are from the Fermi level, and states are counted down to −12 eV, or −17 for La 5d and S 3p. A shell may have gaps between its marks, so its centre is a mean and needn't be a level. Weight in a distant band can pull a mark far out, and the centre too.", "Densities of states are of both spins, and are converged to about 5%, except beside narrow peaks and in dips. Those at the Fermi level are averaged over about 0.1 eV, so beside a steep edge they take in its tail.", "The rest of the states lies in shells that aren't named, such as most elements' outer s, or in no orbital, as between the atoms. Most metals' empty p shells aren't projected on, so their neighbours' counts and shares take in part of that weight.", "The d shell of La is wide enough to take in part of the neighbours' states, so its weight in the filled states and at the Fermi level can be too high.", "The f shell of La is empty in the free atom, so its count is mixed in from other states, and its weight in the filled states and at the Fermi level depends much on the projection."], "values": {"filled_shells": {"La 5d": {"electrons_per_atom": 1.8, "centre_eV": null, "lower_mark_eV": null, "upper_mark_eV": -1.8}, "La 4f": {"electrons_per_atom": 0.2, "centre_eV": -3.32, "lower_mark_eV": -4.4, "upper_mark_eV": -1.8}, "S 3p": {"electrons_per_atom": 4.6, "centre_eV": -3.86, "lower_mark_eV": -4.9, "upper_mark_eV": -2.9}}, "states_at_the_fermi_level_per_eV_per_atom": 0.15, "mean_states_per_eV_per_atom_in_ranges_from_the_fermi_level": {"−1.5 to 0 eV": 0.056, "−0.3 to 0 eV": 0.15, "0 to 0.3 eV": 0.15, "0 to 1.5 eV": 0.99}, "shares_at_the_fermi_level_percent": {"La 5d": 77, "La 4f": 12, "S 3p": 6, "the rest": 4}, "states_at_the_fermi_level_per_eV_per_atom_of_its_element": {"La 5d": 0.28, "La 4f": 0.044, "S 3p": 0.015}}, "structure": {"cell": {"a": 13.712, "b": 4.044, "c": 12.016, "beta": 105.53}, "sites": [["La", "2a", 0, 0, 0], ["La", "4i", 0.1119, 0, 0.4209], ["La", "4i", 0.3016, 0, 0.1899], ["S", "2d", 0, 0.5, 0.5], ["S", "4i", 0.045, 0, 0.7851], ["S", "4i", 0.2612, 0, 0.6487], ["S", "4i", 0.3409, 0, 0.9498]], "relaxed_in": "r²SCAN+rVV10", "starting_structure": "a calculated one from the Alexandria database"}, "ground_state": {"method": "r²SCAN+rVV10", "program": "our DFT code", "energy_above_hull_meV_per_atom": 38, "magnetic_order": "none"}, "notes_on_the_results": {"notes": ["Part of La 5d lies far down, among the s bands, which pull its lower mark down to −12.0 eV, and can pull its centre too, which comes out at −4.77 eV, so neither is given as a value.", "Within 1.5 eV of the Fermi level the density of states, per eV and atom and averaged over about 0.1 eV, is highest (4.64) at the upper end of that range. Unaveraged, it is under 0.002, as in a gap or a very light band, from about −2.33 to −0.88 eV."]}, "run_times": {"this_property": ["Our DFT code, r²SCAN+rVV10 single point with density of states (12 atoms, 243 k-points, 1,734-point k-mesh for the density of states): 68 s on 16 vCPUs (AMD EPYC)."]}}